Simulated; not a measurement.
{"step": "CH3NH* → CH2NH* + H*", "face": "Ni(111)", "about": "Part of a network of reactions for the thermal atomic layer deposition of Ni on itself. The slab was cut from the crystal at rev-vdW-DF2's lattice (a = 3.497 Å), and is 6.1 Å thick, with its lowest 50% of atoms held. It's a magnet in rev-vdW-DF2, with up to 0.7 μB on an atom, and the learned potentials that proposed its structures take no spin. In rev-vdW-DF2's tests of this slab with Cl, CO and an adatom, a finer k-mesh than the energies' moved an energy of adsorption by up to 0.01 eV (0.8%), a wider cell (where the site was the same) by 0.007 eV (0.4%), and more held layers by 0.01 eV (0.6%), where the percentages are of those energies' mean size. r²SCAN+rVV10 makes the clean slab a stronger magnet than rev-vdW-DF2 does (0.81 μB an atom against 0.65), and can stand apart on it: counted from CH₄ and H₂, it puts a C atom 0.48 eV higher, against at most 0.13 on the pure metals without spin.", "method": "Plane-wave PAW DFT in our DFT code. rev-vdW-DF2 made the structures and vibrations, from starts that learned potentials proposed, and r²SCAN+rVV10, optB88-vdW and RPBE are single points on those structures. optB88-vdW is close kin to rev-vdW-DF2, so their agreement shows little, and RPBE has no dispersion, so it binds large fragments too weakly. A star marks what is adsorbed. Each fragment is alone in its cell on a clean face, where a film that grows is crowded and rough. Energies are electronic, with no zero-point energy unless they say so. The slab is Ni64, with its lowest 32 atoms held, in a cell of 0.85 nm² by 22.5 Å, with a dipole correction. Its k-mesh is 2×2 shifted for structures and 3×3 shifted for energies, which are extrapolated from a Gaussian smearing of 0.2 eV. Each energy had a search for lower electronic states. rev-vdW-DF2's also tested for a magnet, and the other methods have spin only where it found one. Wavenumbers are with the slab held still, so by the reduced mass the stretch of a bond to one of its atoms is too low, by up to about half where that atom is much the lighter. Reactants and products are each at their lowest found, and apart, from runs that aren't among those timed here. Atoms count as bonded within 1.22 times the sum of their covalent radii plus 0.1 Å, and hollows of different stacking aren't told apart.", "search": "The learned potential PET-MAD began 18 scans and 40 guesses with the bonds half made, and refined the lowest, which it also tried at 24 other places. Another learned potential climbed from 32 copies of the lowest tops. DFT tried 1 of the lowest paths, and a lower one may exist. Moves between sites and conformers are taken to be faster than the step. One calculator jumped between all these structures, which is the likely cause of any warning on its trajectory's energy.", "known_errors": ["Against 15 barriers of small molecules on Ru, Rh, Ir and NiAl, derived from measurements (three are those of functionals that match molecular beams, one of them RPBE), the mean absolute error was 0.41 eV (46% of the mean size) in rev-vdW-DF2, 0.50 (55%) in r²SCAN+rVV10, 0.35 (39%) in optB88-vdW and 0.16 (18%) in RPBE. On average rev-vdW-DF2 put the 7 from the gas 0.56 eV (77%) too low, the 5 splittings on the surface 0.29 eV (31%) too low and the 3 recombinations 0.28 eV (22%) too high. In rev-vdW-DF2, 29 differences between them of over 0.2 eV (0.87 on average) were 58% off, and 86% had the right sign. So rev-vdW-DF2 missed our pass mark (0.2 eV and 25%, with differences under 50% off and 85% right in sign). RPBE met it. Trends between faces are barely tested. No measured case had a halogen, a precursor or a large ligand, or was on Mo or a silicide.", "A random 162 steps were searched again on PET-MAD alone, about three times as hard and from another seed. In rev-vdW-DF2 its top was over 0.1 eV lower (about 14% of a typical barrier) in 24, and that much higher in 11. Only 10 of the lower ones were converged saddles that lead to the products, and those were at most 0.5 eV lower.", "As a test of the program alone, VASP made r²SCAN+rVV10 single points on the same structures for 1099 steps of smaller fragments without spin. Its barriers differed from our DFT code's by a mean 0.004 eV (0.6% of their mean size), and by at most 0.03."], "outcome": "The top is a saddle that was converged on DFT's forces, with a negative curvature along its mode. DFT relaxations from its two sides gave the structures before and after it. Those could stop at 0.05 eV/Å, so either may be a shelf and no true minimum.", "top_above_the_reactants_eV": {"rev-vdW-DF2": 0.69, "r²SCAN+rVV10": 0.71, "optB88-vdW": 0.79, "RPBE": 0.9, "range": "0.21 eV, 27% of their mean size (0.10 eV without RPBE)"}, "reaction_energy_eV": {"rev-vdW-DF2": 0.05, "r²SCAN+rVV10": -0.02, "optB88-vdW": 0.19, "RPBE": 0.34, "range": "0.36 eV, 240% of their mean size (0.21 eV without RPBE)", "signs": "too near zero to tell"}, "rates": {"about": "By transition-state theory, at kT/h over the highest in free energy of the top and the two sides, with no tunnelling, diffusion or count of equivalent paths. Where two fragments meet, a constant is per site, and is to be multiplied by both coverages. The adsorbate's atoms vibrate harmonically on a rigid slab, with imaginary modes and those under 50 cm⁻¹ raised to that, which understates the entropy of what is loosely bound.", "°C": [200, 300, 400], "forward": {"rev-vdW-DF2_zero_point_change_to_the_top_eV": -0.18, "rev-vdW-DF2_prefactor_over_the_top_at_300_°C_per_s": "2.9e+12", "log10_rate_constant_per_s": {"rev-vdW-DF2": [6.9, 8.0, 8.7], "r²SCAN+rVV10": [6.7, 7.8, 8.5], "optB88-vdW": [5.8, 7.1, 7.9], "RPBE": [4.7, 6.1, 7.1], "range": [2.2, 1.9, 1.6], "range_without_RPBE": [1.1, 0.9, 0.8]}}, "backward": {"rev-vdW-DF2_zero_point_change_to_the_top_eV": -0.01, "rev-vdW-DF2_prefactor_over_the_top_at_300_°C_per_s": "1.4e+13", "log10_rate_constant_per_s": {"rev-vdW-DF2": [6.4, 7.6, 8.5], "r²SCAN+rVV10": [5.5, 6.9, 7.9], "optB88-vdW": [6.8, 7.9, 8.8], "RPBE": [7.3, 8.3, 9.1], "range": [1.8, 1.4, 1.2], "range_without_RPBE": [1.3, 1.0, 0.9]}}}, "in_rev-vdW-DF2": {"apart": {"CH3NH*": "N to 2 Ni", "CH2NH*": "C to 2 Ni; H to 1 Ni; N to 2 Ni", "H*": "H to 3 Ni"}, "along_the_path": {"before": {"eV_against_the_top_on_the_structures_mesh": -0.69, "parting_C1–H4_Å": 1.11, "bonded": "N to 2 Ni"}, "top": {"eV_against_the_top_on_the_structures_mesh": 0.0, "parting_C1–H4_Å": 1.55, "bonded": "C to 1 Ni; H to 1 Ni; N to 2 Ni"}, "after": {"eV_against_the_top_on_the_structures_mesh": -0.43, "parting_C1–H4_Å": 2.42, "bonded": "C to 1 Ni; H to 3 Ni; N to 2 Ni"}}, "at_the_top": {"bonds_to_the_slab_Å": {"C1–Ni(s)": [2.06], "H4–Ni(s)": [1.54], "N5–Ni(s)": [1.92, 1.94]}, "own_bonds_Å": {"C1–H2": 1.1, "C1–H3": 1.1, "C1–N5": 1.44, "N5–H6": 1.03}, "bader_charge_e": -0.4, "bader_charges_e": {"C1": 0.21, "H2": 0.05, "H3": 0.04, "H4": -0.05, "N5": -1.03, "H6": 0.37}, "work_function_eV": {"clean": 5.33, "with_it": 4.52}, "d_band_centre_of_the_bonded_atoms_when_clean_eV": -1.46, "moment_of_the_cell_μB": {"clean": 41.45, "with_it": 40.71}, "largest_move_of_a_slab_atom_Å": 0.12, "wavenumbers_cm-1": "966i 163 188 311 361 397 490 514 753 1015 1092 1098 1219 1413 1711 2925 2984 3318", "structure_Å": "C1 0.00 0.00 2.04; H2 -0.09 1.04 2.40; H3 0.51 -0.63 2.79; H4 1.31 -0.20 1.24; N5 -1.22 -0.60 1.55; H6 -1.78 -1.07 2.27; Ni(s) 0.48 0.38 0.07; Ni(s) -0.85 -1.81 0.08; Ni(s) -2.08 0.34 0.12"}}, "run_times": ["a search for a fragment's poses with the learned potential PET-MAD (70 atoms): 134 s on 16 vCPUs (AMD EPYC).", "a search for a step's saddles with the learned potential PET-MAD (70 atoms): 750 s on 16 vCPUs (Intel Xeon).", "rev-vdW-DF2 search for a saddle and its ends in our DFT code, with the learned potential PET-MAD choosing the steps (70 atoms): 1,545 s on 16 vCPUs (Intel Xeon).", "rev-vdW-DF2 relaxation of a slab in our DFT code (64 atoms): 78 s on 16 vCPUs (AMD EPYC).", "rev-vdW-DF2 single point on a slab in our DFT code, with a search for lower electronic states, 3 runs (64 to 70 atoms): 145 to 211 s each on 16 vCPUs (AMD EPYC, Intel Xeon).", "r²SCAN+rVV10 single point on a slab in our DFT code, with a search for lower electronic states, 2 runs (64 to 70 atoms): 550 to 882 s each on 16 vCPUs (Intel Xeon).", "optB88-vdW single point on a slab in our DFT code, with a search for lower electronic states, 2 runs (64 to 70 atoms): 147 to 158 s each on 16 vCPUs (AMD EPYC).", "RPBE single point on a slab in our DFT code, with a search for lower electronic states, 2 runs (64 to 70 atoms): 175 to 316 s each on 16 vCPUs (Intel Xeon).", "searches for saddles and their ends with a learned potential, and not DFT (70 atoms): 14 s on one shared H100.", "rev-vdW-DF2 force constants of an adsorbate by finite differences in our DFT code (70 atoms): 629 s on 16 vCPUs (AMD EPYC)."]}